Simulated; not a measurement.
{"formula": "C13H14Co", "space_group": "Pc", "property": "magnetic ground state among collinear orders", "method": {"name": "r²SCAN+rVV10", "program": "dft", "known_error": "On insulators without a U in our tests, it told rightly whether a magnet has a net moment or is an antiferromagnet in 124 of 135, missed measured ordered moments by 0.4 μB on average, and gave an order to 9 of 22 that really have none. Its competing phases and elements may have used any of our builds. Put on one zero, their energies agreed within 0.13 meV per atom in nine of ten, but about one magnetic run in fifty ended in another state."}, "notes": ["The moments are spins alone, and a site's is that within a sphere whose radius is about 0.4 of its atom's shortest bond.", "Without a U, the gap in r²SCAN+rVV10 of a compound with moments on an open d shell can be several times too narrow."], "caution": "Some of these results are doubtful; see the notes after them.", "values": {"magnetic_order": "antiferromagnetic", "kind_of_order_is_decided_in_this_method": true, "net_moment_μB_per_formula_unit": 0.0, "site_moments_μB": {"Co": [0.84, -0.84]}, "list_of_orders": [{"order": "the ground state's order (spins opposed in none of the Co–Co pairs at 5.82 Å, all at 6.13 Å and all at 7.15 Å)", "energy_meV_per_magnetic_atom": -2.5}, {"order": "spins opposed in none of the Co–Co pairs at 5.82 Å, none at 6.13 Å and all at 7.15 Å", "energy_meV_per_magnetic_atom": -2.4}, {"order": "spins opposed in all of the Co–Co pairs at 5.82 Å, none at 6.13 Å and all at 7.15 Å", "energy_meV_per_magnetic_atom": -2.4}, {"order": "spins opposed in half of the Co–Co pairs at 5.82 Å, none at 6.13 Å and all at 7.15 Å", "energy_meV_per_magnetic_atom": -2.4}, {"order": "parallel spins", "energy_meV_per_magnetic_atom": 0}]}, "structure": {"cell": {"a": 6.131, "b": 7.153, "c": 11.11, "beta": 111.01}, "sites": [["Co", "2a", 0.0002, 0.1213, 0.0001], ["C", "2a", 0.0398, 0.3614, 0.8986], ["C", "2a", 0.0448, 0.1566, 0.456], ["C", "2a", 0.0901, 0.3951, 0.0331], ["C", "2a", 0.0921, 0.0563, 0.6612], ["C", "2a", 0.2665, 0.0709, 0.5072], ["C", "2a", 0.29, 0.0055, 0.1307], ["C", "2a", 0.3198, 0.4524, 0.1311], ["C", "2a", 0.4157, 0.3186, 0.2463], ["C", "2a", 0.4869, 0.125, 0.2132], ["C", "2a", 0.7077, 0.2962, 0.944], ["C", "2a", 0.8099, 0.2905, 0.8456], ["C", "2a", 0.8773, 0.3665, 0.0577], ["C", "2a", 0.938, 0.1499, 0.5522], ["H", "2a", 0.0603, 0.0254, 0.7487], ["H", "2a", 0.1629, 0.3728, 0.8496], ["H", "2a", 0.286, 0.3023, 0.2924], ["H", "2a", 0.2998, 0.4087, 0.6677], ["H", "2a", 0.3891, 0.0499, 0.4587], ["H", "2a", 0.4477, 0.4681, 0.0838], ["H", "2a", 0.5685, 0.3838, 0.3183], ["H", "2a", 0.5792, 0.0518, 0.3039], ["H", "2a", 0.5316, 0.2541, 0.9315], ["H", "2a", 0.6141, 0.1408, 0.1653], ["H", "2a", 0.7215, 0.2449, 0.7473], ["H", "2a", 0.7701, 0.2093, 0.5418], ["H", "2a", 0.8584, 0.3856, 0.1501], ["H", "2a", 0.9694, 0.2229, 0.3628]], "relaxed_in": "r²SCAN+rVV10", "starting_structure": "a measured one from the Crystallography Open Database"}, "ground_state": {"method": "r²SCAN+rVV10", "program": "dft", "energy_above_hull_meV_per_atom": 168}, "notes_on_the_results": {"notes": ["By their coarse meshes of k-points, the list's energies can be several meV off.", "Its volume ends 6% smaller than in the measured structure from which it began. The calculation leaves out thermal and zero-point expansion.", "Spins are parallel out to 5.82 Å, and opposed in all of the Co–Co pairs at 6.13 Å and in all at 6.86 Å. The spins form (110) layers 1.1 to 3.4 Å apart, two up and two down.", "This is the lowest state found from 13 collinear starts. The list's distances and energies, per Co, are from rougher runs with fewer k-points, on the structure relaxed from parallel spins. With the full k-points, and relaxed only where that promised a gain, this state lies 2.5 meV per Co below parallel spins. Relaxing this order promised next to no gain, so its structure is the one to which the parallel start relaxed. The list leaves out further states, from −2.4 up."]}}